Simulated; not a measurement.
{"formula": "CaLa2MgIr", "space_group": "P4/mmm", "property": "optical response and colour of a metal", "method": {"name": "r²SCAN", "program": "dft", "known_error": "In our tests on 21 metals, its reflectance near 633 nm missed the measured one by 4 percentage points in the median, but by 19 to 28 in copper, TiN and AuAl₂, and in an earlier test by 38 in VN."}, "notes": ["The spectrum is that of independent particles, without local fields or spin–orbit coupling. The free electrons' damping isn't calculated, but taken as 0.1 eV. The transitions between bands are smeared by 0.1 eV, and their lifetimes, which would smooth peaks and dips, are left out.", "A reflectance is a flat surface's at normal incidence, and the colour is that of its mirror reflection in daylight. They and ε are means over polarisations. The film is free-standing and has that mean ε, and the sunlight is AM1.5G. The sphere is far smaller than the wavelength, and a value for a range is a mean over photon energy.", "r²SCAN misplaces the f levels of La, so the transitions from or to them are unreliable.", "The lowest plasmon is taken as the first energy at which ε₁ rises through zero with an ε₂ under 2, or under 5 if that zero is sharp. The strongest peak of energy loss can lie far higher. Over 8 eV ε₁ often grazes zero, so the plasmon can be many eV wide, and another zero could have counted. Its energy hasn't been tested against measurement."], "structure": {"cell": {"a": 5.576, "c": 5.354}, "sites": [["Ca", "1a", 0, 0, 0], ["La", "2e", 0, 0.5, 0.5], ["Mg", "1c", 0.5, 0.5, 0], ["Ir", "1d", 0.5, 0.5, 0.5]], "relaxed_in": "r²SCAN", "starting_structure": "a calculated one from the Alexandria database"}, "values": {"unscreened_plasma_energy_of_free_electrons_eV": 3.22, "least_unscreened_plasma_energy_over_polarisations_eV": 2.76, "polarisation_of_plasmon_and_onset": "across c", "lowest_plasmon_eV": 11.29, "interband_onset_eV": null, "reflectance_percent": {"450 nm": 46, "550 nm": 57, "633 nm": 54, "650 nm": 54}, "permittivity_at_633_nm": {"ε1": 0.24, "ε2": 14}, "interband_ε2": {"0.5 eV": 49, "0.75 eV": 38, "1 eV": 30, "1.25 eV": 26, "1.5 eV": 17, "2 eV": 15, "3 eV": 8.0, "5 eV": 4.5}, "colour_CIELAB": {"L*": 80, "a*": -5, "b*": 8, "C*": 10}, "sunlight_absorbed_by_an_opaque_piece_percent": 43, "daylight_through_a_10_nm_film_percent": 30, "width_of_hyperbolic_range_eV": 0.0, "absorption_of_a_small_sphere_in_water_um2_per_um3": {"400 to 700 nm": 27, "700 to 1350 nm": 6.3}, "mean_interband_ε2_from_800_to_2500_nm": 31}, "ground_state": {"method": "r²SCAN", "program": "dft", "energy_above_hull_meV_per_atom": 90, "magnetic_order": "none"}, "notes_on_the_results": {"notes": ["The free electrons' plasma energy is 3.22 eV (3.4 across c and 2.8 along c). The plasmon is given for light polarised across c, where the crystal conducts best. That polarisation's ε₁ first rises through zero at 0.91 eV, but with an ε₂ of 25 that is too damped to count as a plasmon. The lowest zero that is sharp, or has little loss, is the plasmon at 11.29 eV.", "For light polarised across c, the ε₂ of the transitions between bands is already over 1 at 0.3 eV, the lowest energy that is looked at, so no onset is given. A clear window, in which it stays under 1 just above the plasmon, is looked for only where the plasmon lies under 5 eV.", "At 633 nm, by axis, ε is 4.1 + 18i across c and −7.4 + 7.6i along c. Depending on the polarisation, it reflects 48% across c and 64% along c, a contrast of 16 points.", "The absorption of a small sphere of it in water has no strong, clear peak between 0.5 and 5 eV, but rises to 86 μm² per μm³ by 5 eV. The sphere's plasmon needs ε₁ near −3.5 and a small ε₂.", "From 4.61 eV to 5.47 eV, ε₁ is negative for one polarisation and positive for another, and that is the widest of several such stretches. But to count as hyperbolic it has to be larger in size than ε₂ in both, and no such range is 0.05 eV wide. Within that stretch it comes nearest at 5.00 eV, where ε is −2.1 + 4.9i across c and 0.94 + 3.7i along c."]}, "run_times": {"this_property": ["r²SCAN single point with independent-particle optics (5 atoms, 360 k-points, 180-point k-mesh for the optics, 110 bands, k·p interpolation between the k-points): 73 s on 4 vCPUs (AMD EPYC)."]}}